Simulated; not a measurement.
{"formula": "MgZnTeSe", "space_group": "R3m", "property": "dielectric response", "method": {"name": "r²SCAN perturbation theory for the field, and r²SCAN+rVV10 finite displacements for the vibrations, at 0 K", "program": "dft", "known_error": "In our tests against measurements, in r²SCAN, electronic permittivities of main-group and closed-shell compounds were typically 4% too high (65 crystals), and static ones under 20 were 4% off (85, mostly measured at room temperature)."}, "notes": ["The indices and the reflectance, at normal incidence, hold well below the gap and above the vibrations, and the polarisability is by Clausius and Mossotti's relation. A single permittivity is a mean over directions, and the single index and the reflectance follow from the mean electronic permittivity. The principal indices are listed lowest first, and the birefringence is their spread.", "Tensors have x along a and y in the plane of a and b, and a Born tensor is that of the atom at its site's listed position, with a row for each direction of the field.", "The listed frequencies are harmonic, at Γ and transverse, with each degenerate set given once. Stability away from Γ wasn't calculated.", "The static permittivity is for a cell that keeps its shape, so it leaves out any part from a piezoelectric strain.", "The values leave out spin–orbit coupling.", "The remaining notes are on the crystal's structure and ground state.", "The gap in r²SCAN+rVV10 is typically 20 to 30% too narrow, by our tests.", "With spin–orbit coupling a gap in r²SCAN+rVV10 is usually too narrow, so it needn't be nearer the real one than the gap without."], "structure": {"cell": {"a": 4.263, "c": 20.817}, "sites": [["Mg", "3a", 0, 0, 0], ["Zn", "3a", 0, 0, 0.4881], ["Te", "3a", 0, 0, 0.8654], ["Se", "3a", 0, 0, 0.37]], "relaxed_in": "r²SCAN+rVV10", "starting_structure": "a calculated one, made by putting other elements into a structure from the Materials Project or the Crystallography Open Database and relaxing it with the learned potential PET-OMat"}, "values": {"static_permittivity": 8.39, "electronic_permittivity": 5.83, "ionic_permittivity": 2.57, "refractive_index": 2.41, "principal_refractive_indices": [2.356, 2.443, 2.443], "birefringence": 0.087, "reflectance_below_the_gap": 0.172, "electronic_polarisability_Å3_per_formula_unit": 16.1, "static_permittivity_tensor": [[8.4, 0, 0], [0, 8.4, 0], [0, 0, 8.38]], "electronic_permittivity_tensor": [[5.97, 0, 0], [0, 5.97, 0], [0, 0, 5.55]], "born_charges_e": [{"site": "Mg", "mean": 1.97, "tensor": [[1.87, 0, 0], [0, 1.87, 0], [0, 0, 2.17]]}, {"site": "Zn", "mean": 1.95, "tensor": [[2.04, 0, 0], [0, 2.04, 0], [0, 0, 1.76]]}, {"site": "Te", "mean": -1.9, "tensor": [[-2.02, 0, 0], [0, -2.02, 0], [0, 0, -1.66]]}, {"site": "Se", "mean": -2.02, "tensor": [[-1.9, 0, 0], [0, -1.9, 0], [0, 0, -2.27]]}], "infrared_active_frequencies_cm-1": [50, 146, 179, 202, 254, 276], "permittivity_that_each_adds": [0.0, 0.01, 0.86, 0.48, 0.46, 0.76], "other_optical_frequencies_cm-1": [], "highest_polar_longitudinal_frequency_cm-1": 305}, "ground_state": {"method": "r²SCAN+rVV10", "program": "dft", "energy_above_hull_meV_per_atom": 38, "magnetic_order": "none"}, "notes_on_the_results": {"notes": ["Of the 2.57 that the ions add to the mean permittivity, 0.86 comes from the vibration at 179 cm⁻¹ (kinetic energy 65% Zn and 35% Te), 0.76 from that at 276 cm⁻¹ (76% Mg and 24% Se) and 0.48 from that at 202 cm⁻¹ (56% Zn and 44% Se). The polar vibrations' mean frequency, weighted by what each adds and taken over inverse squares, is 215 cm⁻¹.", "The lowest optical vibration's kinetic energy is 49% Se, 22% Te, 16% Mg and 13% Zn, and the highest one's 76% Mg and 24% Se."]}, "run_times": {"this_property": ["r²SCAN+rVV10 finite-difference Γ-point phonons with their ground state (4 atoms, 196 k-points): 20 s on 16 vCPUs (AMD EPYC).", "r²SCAN DFPT permittivity and Born charges with their ground state (4 atoms, 196 k-points, further k-points of its own for the field's response): 57 s on 4 vCPUs (Intel Xeon Platinum 8488C).", "Together these used 9.1 vCPU-minutes."]}}